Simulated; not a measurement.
{"formula": "LaAu", "space_group": "Pnma", "property": "relaxed structure and ground state", "method": {"name": "r²SCAN", "program": "dft", "spin_orbit_shift_from": {"band gap": "r²SCAN+SOC", "formation energy": "r²SCAN+SOC"}, "in_general": "The crystal is relaxed with density functional theory in a plane-wave PAW code, using r²SCAN, a meta-GGA functional, with spin. DFT starts from a learned potential's guess (PET-MAD or PET-OMat) where that lies near the starting structure, and from the starting structure too where the guess goes far. A few collinear magnetic orders are tried wherever a moment survives, and the relaxation keeps the starting symmetry unless such an order lowers it. All this is at 0 K, for perfectly ordered crystals, without zero-point energy, spin–orbit coupling, a Hubbard U or long-range dispersion forces."}, "values": {"volume_Å3_per_atom": 27.61, "density_g_per_cm3": 10.1, "formation_energy_eV_per_atom": -0.895, "cohesive_energy_eV_per_atom": 4.57, "band_gap_eV": 0.0, "formation_energy_with_spin_orbit_eV_per_atom": -0.923, "band_gap_with_spin_orbit_eV": 0.0, "magnetic_order": "none"}, "structure": {"cell": {"a": 7.647, "b": 4.874, "c": 5.928}, "sites": [["La", "4c", 0.1873, 0.25, 0.1455], ["Au", "4c", 0.0406, 0.25, 0.6504]], "relaxed_in": "r²SCAN", "starting_structure": "a calculated one from the Materials Project", "before_relaxation": {"space_group": "Pnma", "cell": {"a": 7.651, "b": 4.894, "c": 5.885}, "sites": [["La", "4c", 0.1878, 0.25, 0.147], ["Au", "4c", 0.0399, 0.25, 0.6513]]}}, "notes_on_the_results": {"notes": ["Relaxed LaAu: space group Pnma, 8 atoms in the primitive cell, 27.61 Å³ per atom, 10.10 g/cm³", "Neighbours: La has 7 Au at 3.14 to 3.23 Å and 8 La (4 at 3.96, 2 at 4.02 and 2 at 4.14 Å). Au has 2 Au at 3.08 Å and 7 La at 3.14 to 3.23 Å.", "Formation energy: −0.895 eV per atom, from double hcp La (space group P6_3/mmc) and fcc Au (space group Fm-3m).", "Magnetism: no moments. No lower state came from starting with parallel or opposed spins.", "Band gap (r²SCAN): none, so it is a metal. The density of states at the Fermi level, averaged over about 0.1 eV, is 0.71 per eV per atom.", "Band gap in r²SCAN, with spin–orbit coupling: none, as the last band that the electrons could fill and the next overlap by at least 0.17 eV. Without it there is none, as they overlap by at least 0.32 eV. The two overlaps come from different k-points, so a change in them needn't all be the coupling's. With as many states at the Fermi level as this crystal has, a slight overlap doesn't mean that it is near a gap. The coupling lowers the density of states at the Fermi level by 0.05 per eV per atom, to 0.66.", "In r²SCAN the coupling lowers the formation energy by 0.028 eV per atom, to −0.923."]}, "run_times": {"this_calculation": ["r²SCAN single point, 10 runs (8 atoms): from 10 s (144 k-points, light settings) to 41 s (144 k-points, spin-polarised, light settings) on 4 vCPUs (AMD EPYC), summing to 3.6 min.", "r²SCAN single point, 2 runs (16 atoms, 105 k-points, spin-polarised, light settings): 18 to 22 s each on 16 vCPUs (AMD EPYC).", "r²SCAN relaxation (8 atoms, 180 k-points, 7 steps): 17 s on 16 vCPUs (AMD EPYC).", "r²SCAN single point with band energies (8 atoms, 200 k-points, bands at 198 k-points): 15 s on 16 vCPUs (AMD EPYC).", "r²SCAN single point with density of states (8 atoms, 108 k-points, 864-point k-mesh for the density of states): 11 s on 16 vCPUs (AMD EPYC).", "r²SCAN+SOC single point with density of states (8 atoms, 108 k-points, 864-point k-mesh for the density of states): 1.8 min on 16 vCPUs (AMD EPYC).", "r²SCAN+SOC single point with band energies (8 atoms, 108 k-points, bands at 16 k-points): 21 s on 16 vCPUs (AMD EPYC).", "Together these used 71 vCPU-minutes."]}}